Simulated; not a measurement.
{"formula": "Y3InO", "space_group": "P6_3/mmc", "property": "relaxed structure and formation energy", "method": {"name": "r²SCAN", "program": "dft", "known_error": "On compounds other than oxides and halides in our tests, it missed measured formation enthalpies by 0.06 eV per atom and volumes by 1.6% on average. Its competing phases and elements may have used any of our builds. Put on one zero, their energies agreed within 0.13 meV per atom in nine of ten, but about one magnetic run in fifty ended in another state."}, "notes": ["A learned potential took the relaxation's first steps, and DFT finished it. No distortion of lower symmetry was looked for, except any that an order of spins or orbitals brings, so the crystal may be unstable against one.", "The hull is built from a list of measured and predicted phases of these elements, in the same method. Most of those were relaxed by a learned potential and then loosely by DFT, which in a few left the potential's cell as it was.", "In our tests the cohesive energies of 22 transition metals missed by 0.4 eV per atom on average, and a compound carries its elements' errors in proportion.", "The states at the Fermi level are averaged over about 0.1 eV.", "The formation energy is relative to hcp Y (ferromagnetic in r²SCAN, unlike the real metal; the moments lower that metal by about 40 meV per Y atom), tetragonal In and O₂ molecules.", "r²SCAN can give a metal moments that are too large, or that the real one lacks, and can choose the wrong order."], "caution": "Some of these results are doubtful; see the notes after them.", "structure": {"cell": {"a": 6.789, "c": 5.614}, "sites": [["Y", "6h", 0.8338, 0.6676, 0.25], ["In", "2c", "1/3", "2/3", 0.25], ["O", "2a", 0, 0, 0]], "relaxed_in": "r²SCAN", "before_relaxation": {"source": "a calculated one from the Alexandria database", "space_group": "P6_3/mmc", "cell": {"a": 6.825, "c": 5.623}, "sites": [["Y", "6h", 0.8336, 0.6672, 0.25], ["In", "2c", "1/3", "2/3", 0.25], ["O", "2a", 0, 0, 0]]}}, "values": {"formation_energy_eV_per_atom": -1.561, "energy_above_hull_meV_per_atom": 26, "cohesive_energy_eV_per_atom": 5.08, "band_gap_eV": 0.0, "states_at_fermi_level_per_eV_per_atom": 0.49, "unenhanced_sommerfeld_coefficient_mJ_per_K2_per_mol_of_atoms": 1.17, "density_g_per_cm3": 5.89, "volume_Å3_per_atom": 22.41, "magnetic_order": "ferromagnetic", "kind_of_order_is_decided_in_this_method": false, "net_moment_μB_per_formula_unit": 1.48, "dimensions_of_bonding": 3, "is_polar": false, "nearest_neighbours_Å": {"Y–O": 2.41, "Y–In": 3.39}, "neighbours": {"Y": "2 O at 2.41 Å (71° apart), 8 Y (2 at 3.38, 2 at 3.40 and 4 at 3.42 Å) and 4 In (2 at 3.39 and 2 at 3.43 Å)", "In": "12 Y (6 at 3.39 and 6 at 3.43 Å) [anticuboctahedron]", "O": "6 Y at 2.41 Å [OY₆ octahedron]"}, "lowest_mixture_of_other_formulas": [{"formula": "Y2In", "space_group": "P6_3/mmc", "share_of_atoms": 0.6, "formation_energy_eV_per_atom": -0.495, "structure_is_from": "the Materials Project"}, {"formula": "Y2O3", "space_group": "Ia-3", "share_of_atoms": 0.333, "formation_energy_eV_per_atom": -3.871, "structure_is_from": "the Materials Project"}, {"formula": "Y", "share_of_atoms": 0.067}], "energy_above_that_mixture_meV_per_atom": 26}, "notes_on_the_results": {"notes": ["A rougher run with slight opposed spins ended close enough in energy to parallel spins that those may not be the lowest, so the kind of order isn't decided.", "Another structure of this formula, one built by analogy with a form of Pr₃InO, in space group Pm-3m, lies 11 meV per atom below the crystal. That structure has a formation energy of −1.573 eV per atom and 21.7 Å³ per atom, and is listed with 5 atoms in its primitive cell. On its own mesh of k-points, that structure's gap is zero in r²SCAN."]}, "run_times": {"relaxation_and_ground_state": ["The learned potential PET-MAD, first guess at the structure, which DFT may not use (10 atoms): 14 s on 4 vCPUs (AMD EPYC).", "r²SCAN single point, 6 runs (10 atoms): from 12 s (252 k-points, light settings) to 29 s (252 k-points, spin-polarised, light settings) on 4 vCPUs (AMD EPYC), summing to 1.9 min.", "r²SCAN single point, 8 runs (spin-polarised): from 12 s (10 atoms, 252 k-points, light settings) to 22 s (20 atoms, 126 k-points, light settings) on 16 vCPUs (AMD EPYC), summing to 1.9 min.", "r²SCAN relaxation, 2 runs (10 atoms, 252 k-points): 6 s (4 steps) and 15 s (spin-polarised, 5 steps) on 16 vCPUs (AMD EPYC).", "r²SCAN single point with band energies (10 atoms, 576 k-points, bands at 106 k-points, spin-polarised): 20 s on 16 vCPUs (AMD EPYC).", "Together these used 50 vCPU-minutes."]}}